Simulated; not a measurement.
{"formula": "In4SbS8", "space_group": "Cm", "property": "electric field gradients and quadrupole couplings", "method": {"name": "r²SCAN+rVV10", "program": "dft", "known_error": "In our tests on 74 crystals, none a known magnet or with a U, 83 quadrupole couplings lay typically 10% from the measured ones, but small ones can be far off, and in four salts with nearly degenerate d orbitals Fe's Mössbauer splittings were mostly 1.6 to 3 times too large."}, "notes": ["The gradients are for atoms at rest. Vzz is the tensor's principal value of largest size. A coupling is the size of eQVzz/h, for the isotope's tabulated quadrupole moment Q (Stone, IAEA, INDC(NDS)-0833, 2021). A site's number counts its element's sites in the structure's order.", "Spin–orbit coupling is left out, which can move the gradients at and beside In and Sb. In our tests it moved some heavy elements' by next to nothing, and Bi's in Bi₂Se₃ by over half.", "The gradients are those of the magnetic state, whose order, uneven filling of the orbitals or slight distortion can give a site a gradient or an asymmetry that the structure's symmetry forbids. Where it makes a site's atoms differ, the largest is given. An NQR line leaves out the hyperfine field of that order, which would split it."], "caution": "Some of these results are doubtful; see the notes after them.", "structure": {"cell": {"a": 17.961, "b": 3.887, "c": 13.76, "beta": 137.19}, "sites": [["In", "2a", 0, 0, 0], ["In", "2a", 0.0281, 0, 0.4956], ["In", "2a", 0.4433, 0, 0.1908], ["In", "2a", 0.6186, 0, 0.8568], ["Sb", "2a", 0.7855, 0, 0.5689], ["S", "2a", 0.1325, 0, 0.9907], ["S", "2a", 0.1286, 0, 0.7402], ["S", "2a", 0.1226, 0, 0.4234], ["S", "2a", 0.4016, 0, 0.6117], ["S", "2a", 0.4089, 0, 0.3425], ["S", "2a", 0.5714, 0, 0.1635], ["S", "2a", 0.8352, 0, 0.0307], ["S", "2a", 0.8077, 0, 0.7617]], "relaxed_in": "r²SCAN+rVV10", "starting_structure": "a calculated one from the Alexandria database"}, "values": {"sites": {"In1": {"Vzz_1e21_V_per_m2": -4.23, "asymmetry": 0.1, "isotope": "115In", "quadrupole_coupling_size_MHz": 78.9, "highest_NQR_line_MHz": 13.1}, "In2": {"Vzz_1e21_V_per_m2": -10.6, "asymmetry": 0.74, "isotope": "115In", "quadrupole_coupling_size_MHz": 197, "highest_NQR_line_MHz": 31.4}, "In3": {"Vzz_1e21_V_per_m2": 8.23, "asymmetry": 0.15, "isotope": "115In", "quadrupole_coupling_size_MHz": 154, "highest_NQR_line_MHz": 25.6}, "In4": {"Vzz_1e21_V_per_m2": 8.54, "asymmetry": 0.43, "isotope": "115In", "quadrupole_coupling_size_MHz": 159, "highest_NQR_line_MHz": 26.2}, "Sb": {"Vzz_1e21_V_per_m2": -18.7, "asymmetry": 0.15, "Vzz_axis": "towards a neighbouring S", "isotope": "121Sb", "quadrupole_coupling_size_MHz": 246, "highest_NQR_line_MHz": 73.4}, "S1": {"Vzz_1e21_V_per_m2": -9.08, "asymmetry": 0.25, "isotope": "33S", "quadrupole_coupling_size_MHz": 15.2, "highest_NQR_line_MHz": 7.69}, "S2": {"Vzz_1e21_V_per_m2": -9.77, "asymmetry": 0.98, "isotope": "33S", "quadrupole_coupling_size_MHz": 16.4, "highest_NQR_line_MHz": 9.42}, "S3": {"Vzz_1e21_V_per_m2": -5.66, "asymmetry": 0.18, "isotope": "33S", "quadrupole_coupling_size_MHz": 9.5, "highest_NQR_line_MHz": 4.77}, "S4": {"Vzz_1e21_V_per_m2": -13.0, "asymmetry": 0.42, "isotope": "33S", "quadrupole_coupling_size_MHz": 21.9, "highest_NQR_line_MHz": 11.2}, "S5": {"Vzz_1e21_V_per_m2": -4.71, "asymmetry": 0.02, "isotope": "33S", "quadrupole_coupling_size_MHz": 7.9, "highest_NQR_line_MHz": 3.95}, "S6": {"Vzz_1e21_V_per_m2": -6.05, "asymmetry": 0.18, "isotope": "33S", "quadrupole_coupling_size_MHz": 10.2, "highest_NQR_line_MHz": 5.11}, "S7": {"Vzz_1e21_V_per_m2": -7.64, "asymmetry": 0.06, "isotope": "33S", "quadrupole_coupling_size_MHz": 12.8, "highest_NQR_line_MHz": 6.42}, "S8": {"Vzz_1e21_V_per_m2": -16.7, "asymmetry": 0.93, "isotope": "33S", "quadrupole_coupling_size_MHz": 28.1, "highest_NQR_line_MHz": 16.0}}}, "ground_state": {"method": "r²SCAN+rVV10", "program": "dft", "energy_above_hull_meV_per_atom": 117, "magnetic_order": "ferromagnetic", "kind_of_order_is_decided_in_this_method": false}, "notes_on_the_results": {"notes": ["By Löwdin's projections, Sb's p orbital along the axis of Vzz holds 0.84 electrons, and the two across it 0.78 each on average. These counts move charge from anions to cations, so they compare only between sites with like neighbours, and to about 0.03 electron. In our tests an imbalance of under 0.2 electron followed the gradient poorly.", "At In1, In2, In3, In4, S1, S2, S3, S4, S5, S6, S7 and S8, a coarser mesh of k-points may change the gradient by up to a quarter, or by 0.04 × 10²¹ V/m² where it is small.", "Where the asymmetry is near 1, Vzz's sign and axis say little.", "The remaining notes are on the crystal's structure and ground state.", "The crystal's relaxation moved far from the starting structure.", "The magnetic order is undecided, since the lowest states are too close to rank with confidence. DFT often gives a metal weak moments that the real one lacks, so this one's may not be real.", "The ground state's bands, in r²SCAN+rVV10, touch or overlap only slightly, and that functional can close a real gap."]}, "run_times": {"this_property": ["r²SCAN+rVV10 single point with electric field gradients, 2 runs (13 atoms, spin-polarised): 67 s (300 k-points) and 2.4 min (576 k-points) on 16 vCPUs (AMD EPYC).", "r²SCAN+rVV10 single point (13 atoms, 320 k-points, spin-polarised): 1.8 min on 16 vCPUs (AMD EPYC).", "Together these used 84 vCPU-minutes."]}}